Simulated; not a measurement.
{"formula": "La2CuGe6", "space_group": "Amm2", "property": "Bader charges", "method": {"name": "r²SCAN, with Bader's analysis of the density", "program": "our DFT code", "known_error": "In our tests on over 100 crystals, our DFT code's and VASP's mean charges of an element differed by 0.01 e in the median, and by about 0.3 e at most, in perchlorates, where our DFT code's match a calculation with all the electrons."}, "notes": ["Sites are numbered by element in the order of the structure's list, and are given only where an element's atoms differ by 0.05 e or more.", "A Bader charge is not an oxidation state: in a salt it's usually smaller, and in an alloy it also counts how the atoms share the space.", "Our own script averages the atoms' charges, and gives any maximum of the density on a bond between two like atoms of a non-metal or metalloid to those atoms.", "Electrons between the atoms, as in an electride, count as an atom's unless the density has a maximum there."], "structure": {"cell": {"a": 4.238, "b": 4.113, "c": 22.183}, "sites": [["La", "2a", 0, 0, 0], ["La", "2a", 0, 0, 0.3303], ["Cu", "2b", 0.5, 0, 0.5568], ["Ge", "2a", 0, 0, 0.6127], ["Ge", "2a", 0, 0, 0.7233], ["Ge", "2b", 0.5, 0, 0.1134], ["Ge", "2b", 0.5, 0, 0.2243], ["Ge", "2b", 0.5, 0, 0.4483], ["Ge", "2b", 0.5, 0, 0.8818]], "relaxed_in": "r²SCAN", "starting_structure": "a calculated one from the Materials Project"}, "values": {"mean_charges_e": {"La": 1.45, "Cu": -0.28, "Ge": -0.44}, "charges_of_unlike_sites_e": {"Ge1": -0.22, "Ge2": -0.27, "Ge3": -0.18, "Ge4": -0.26, "Ge5": -0.85, "Ge6": -0.84}, "mean_basin_volumes_Å3": {"La": 22.1, "Cu": 14.2, "Ge": 22.5}}, "ground_state": {"method": "r²SCAN", "program": "our DFT code", "energy_above_hull_meV_per_atom": 68, "magnetic_order": "none"}, "run_times": {"this_property": ["Our DFT code, r²SCAN single point with Bader charges (9 atoms, 480 k-points): 50 s on 4 vCPUs (AMD EPYC)."]}}